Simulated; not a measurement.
{"series": "Wet etching by HF, with 3 further water molecules: Ge–H, with OH or SiH₃ on the centre", "what_changes": "the number of SiH₃ groups on the centre", "about": "These values are gathered from the members' own records, and the series may have further members that aren't given here. A pair of members is compared in the methods that have both. The methods disagree on it if two put it in opposite orders, each by more than any stated margin, and it's otherwise too close to tell if one is within that margin. Signs are counted likewise. A percentage is null where the mean size is within the margin. Agreement between methods doesn't show that they're right.", "quantities": [{"quantity": "the free-energy barrier at 25 °C, in kJ/mol, as the largest rise from the separate reactants, their complex or an intermediate", "methods_and_checks": ["Each cluster is a free molecule, whose name gives the bond that breaks after a dash, or as atoms 1 and 2 of its SMILES, and one step's rate isn't a film's etch rate. The functionals' values are def2-TZVPD single points by PySCF 2.15.1, in SMD water unless another continuum is named, on B3LYP-D4's structures, which a learned potential proposed, and with B3LYP-D4's vibrations. Any CCSD(T) is Psi4 1.11's DLPNO, with MP2's correction to the basis limit and ωB97M-V's solvation. The separate reactants are the cluster alone, and the etchant with its waters, each at 1 mol/L but for water, which is pure. Every method's barrier is along the path whose top is the lowest found by ωB97M-V, though it may start from a minimum beside that path, and every method's highest free energy is on that same path, which needn't be the lowest by the other methods. These calculations missed their check against measurements. ωB97M-V's barriers are 13 kJ/mol (17%) off on average for molecules in water, and order 49 of 53 clearly different pairs rightly, but its differences are about as far off as the measured ones are large. Against films' etch rates it's 27 kJ/mol (30%) off for Si, Ge and their compounds, and 44 (54%) too low for metals' oxides. It orders only 24 of 35 clear pairs of films rightly, and wrongly makes nitride faster than silica in dilute HF, and Ge slower than Si in H₂O₂."], "members": [{"member": "Ge(OH)₃–H", "note": "Associative.", "ωB97M-V": 121.3, "PBE0-D3(BJ)": 115.9, "r²SCAN-D4": 98.8, "LC-ωPBE-D3(BJ)": 127.2, "CCSD(T)": 135.7, "ωB97M-V in C-PCM": 116.9}, {"member": "Ge(SiH₃)(OH)₂–H", "note": "Direct. Its record lists a doubt.", "ωB97M-V": 115.5, "PBE0-D3(BJ)": 106.0, "r²SCAN-D4": 88.5, "LC-ωPBE-D3(BJ)": 121.1, "CCSD(T)": 132.7, "ωB97M-V in C-PCM": 110.6}, {"member": "Ge(SiH₃)₂(OH)–H", "note": "Associative.", "ωB97M-V": 125.9, "PBE0-D3(BJ)": 117.6, "r²SCAN-D4": 104.7, "LC-ωPBE-D3(BJ)": 128.4, "ωB97M-V in C-PCM": 133.0}, {"member": "Ge(SiH₃)₃–H", "note": "Direct.", "ωB97M-V": 149.2, "PBE0-D3(BJ)": 146.0, "r²SCAN-D4": 134.9, "LC-ωPBE-D3(BJ)": 151.3, "CCSD(T)": 168.4, "ωB97M-V in C-PCM": 166.5}], "agreement": {"margin": 4.0, "all methods": {"on_each_member's_sign": {"agree": 4, "disagree": 0}, "on_each_pair's_order": {"agree": 4, "disagree": 0, "too_close_to_tell": 2}}, "PBE0-D3(BJ) against ωB97M-V": {"on_each_member's_sign": {"agree": 4, "disagree": 0}, "on_each_pair's_order": {"agree": 5, "disagree": 0, "too_close_to_tell": 1}, "mean_difference": -6.6, "mean_absolute_difference_as_percent_of_the_mean_size": 5.2, "mean_absolute_difference_in_changes_between_members_as_percent_of_their_mean_size": 20.6}, "r²SCAN-D4 against ωB97M-V": {"on_each_member's_sign": {"agree": 4, "disagree": 0}, "on_each_pair's_order": {"agree": 6, "disagree": 0}, "mean_difference": -21.2, "mean_absolute_difference_as_percent_of_the_mean_size": 16.6, "mean_absolute_difference_in_changes_between_members_as_percent_of_their_mean_size": 37.3}, "LC-ωPBE-D3(BJ) against ωB97M-V": {"on_each_member's_sign": {"agree": 4, "disagree": 0}, "on_each_pair's_order": {"agree": 5, "disagree": 0, "too_close_to_tell": 1}, "mean_difference": 4.03, "mean_absolute_difference_as_percent_of_the_mean_size": 3.1, "mean_absolute_difference_in_changes_between_members_as_percent_of_their_mean_size": 13.7}, "ωB97M-V in C-PCM against ωB97M-V": {"on_each_member's_sign": {"agree": 4, "disagree": 0}, "on_each_pair's_order": {"agree": 6, "disagree": 0}, "mean_difference": 3.78, "mean_absolute_difference_as_percent_of_the_mean_size": 6.6, "mean_absolute_difference_in_changes_between_members_as_percent_of_their_mean_size": 73.9}, "CCSD(T) against ωB97M-V": {"on_each_member's_sign": {"agree": 3, "disagree": 0}, "on_each_pair's_order": {"agree": 2, "disagree": 0, "too_close_to_tell": 1}, "mean_difference": 16.9, "mean_absolute_difference_as_percent_of_the_mean_size": 13.2, "mean_absolute_difference_in_changes_between_members_as_percent_of_their_mean_size": 14.2}}}, {"quantity": "the path's highest free energy above the separate reactants at 25 °C, in kJ/mol", "methods_and_checks": ["Each cluster is a free molecule, whose name gives the bond that breaks after a dash, or as atoms 1 and 2 of its SMILES, and one step's rate isn't a film's etch rate. The functionals' values are def2-TZVPD single points by PySCF 2.15.1, in SMD water unless another continuum is named, on B3LYP-D4's structures, which a learned potential proposed, and with B3LYP-D4's vibrations. Any CCSD(T) is Psi4 1.11's DLPNO, with MP2's correction to the basis limit and ωB97M-V's solvation. The separate reactants are the cluster alone, and the etchant with its waters, each at 1 mol/L but for water, which is pure. Every method's barrier is along the path whose top is the lowest found by ωB97M-V, though it may start from a minimum beside that path, and every method's highest free energy is on that same path, which needn't be the lowest by the other methods. These calculations missed their check against measurements. ωB97M-V's barriers are 13 kJ/mol (17%) off on average for molecules in water, and order 49 of 53 clearly different pairs rightly, but its differences are about as far off as the measured ones are large. Against films' etch rates it's 27 kJ/mol (30%) off for Si, Ge and their compounds, and 44 (54%) too low for metals' oxides. It orders only 24 of 35 clear pairs of films rightly, and wrongly makes nitride faster than silica in dilute HF, and Ge slower than Si in H₂O₂."], "members": [{"member": "Ge(OH)₃–H", "ωB97M-V": 121.3, "PBE0-D3(BJ)": 115.9, "r²SCAN-D4": 98.8, "LC-ωPBE-D3(BJ)": 127.2, "CCSD(T)": 135.7, "ωB97M-V in C-PCM": 116.9}, {"member": "Ge(SiH₃)(OH)₂–H", "ωB97M-V": 115.5, "PBE0-D3(BJ)": 106.0, "r²SCAN-D4": 88.5, "LC-ωPBE-D3(BJ)": 121.1, "CCSD(T)": 132.7, "ωB97M-V in C-PCM": 110.6}, {"member": "Ge(SiH₃)₂(OH)–H", "ωB97M-V": 125.9, "PBE0-D3(BJ)": 117.6, "r²SCAN-D4": 104.7, "LC-ωPBE-D3(BJ)": 128.4, "ωB97M-V in C-PCM": 133.0}, {"member": "Ge(SiH₃)₃–H", "ωB97M-V": 149.2, "PBE0-D3(BJ)": 146.0, "r²SCAN-D4": 134.9, "LC-ωPBE-D3(BJ)": 151.3, "CCSD(T)": 168.4, "ωB97M-V in C-PCM": 166.5}], "agreement": {"margin": 4.0, "all methods": {"on_each_member's_sign": {"agree": 4, "disagree": 0}, "on_each_pair's_order": {"agree": 4, "disagree": 0, "too_close_to_tell": 2}}, "PBE0-D3(BJ) against ωB97M-V": {"on_each_member's_sign": {"agree": 4, "disagree": 0}, "on_each_pair's_order": {"agree": 5, "disagree": 0, "too_close_to_tell": 1}, "mean_difference": -6.6, "mean_absolute_difference_as_percent_of_the_mean_size": 5.2, "mean_absolute_difference_in_changes_between_members_as_percent_of_their_mean_size": 20.6}, "r²SCAN-D4 against ωB97M-V": {"on_each_member's_sign": {"agree": 4, "disagree": 0}, "on_each_pair's_order": {"agree": 6, "disagree": 0}, "mean_difference": -21.2, "mean_absolute_difference_as_percent_of_the_mean_size": 16.6, "mean_absolute_difference_in_changes_between_members_as_percent_of_their_mean_size": 37.3}, "LC-ωPBE-D3(BJ) against ωB97M-V": {"on_each_member's_sign": {"agree": 4, "disagree": 0}, "on_each_pair's_order": {"agree": 5, "disagree": 0, "too_close_to_tell": 1}, "mean_difference": 4.03, "mean_absolute_difference_as_percent_of_the_mean_size": 3.1, "mean_absolute_difference_in_changes_between_members_as_percent_of_their_mean_size": 13.7}, "ωB97M-V in C-PCM against ωB97M-V": {"on_each_member's_sign": {"agree": 4, "disagree": 0}, "on_each_pair's_order": {"agree": 6, "disagree": 0}, "mean_difference": 3.78, "mean_absolute_difference_as_percent_of_the_mean_size": 6.6, "mean_absolute_difference_in_changes_between_members_as_percent_of_their_mean_size": 73.9}, "CCSD(T) against ωB97M-V": {"on_each_member's_sign": {"agree": 3, "disagree": 0}, "on_each_pair's_order": {"agree": 2, "disagree": 0, "too_close_to_tell": 1}, "mean_difference": 16.9, "mean_absolute_difference_as_percent_of_the_mean_size": 13.2, "mean_absolute_difference_in_changes_between_members_as_percent_of_their_mean_size": 14.2}}}, {"quantity": "the free energy of the whole reaction with the neutral reagent, between separate molecules with no explicit water at 25 °C, in kJ/mol", "methods_and_checks": ["Each cluster is a free molecule, whose name gives the bond that breaks after a dash, or as atoms 1 and 2 of its SMILES, and one step's rate isn't a film's etch rate. The functionals' values are def2-TZVPD single points by PySCF 2.15.1, in SMD water unless another continuum is named, on B3LYP-D4's structures, which a learned potential proposed, and with B3LYP-D4's vibrations. Any CCSD(T) is Psi4 1.11's DLPNO, with MP2's correction to the basis limit and ωB97M-V's solvation. The separate reactants are the cluster alone, and the etchant with its waters, each at 1 mol/L but for water, which is pure.", "Against eight measured equilibria, ωB97M-V's net reactions are 28 kJ/mol (109%) too favourable for the four in which HF replaces a borate's OH, and 6 (47%) off on average for the rest.", "Against the NBS tables (Wagman et al., J. Phys. Chem. Ref. Data 11, Suppl. 2, 1982), ωB97M-V in SMD hydrates a lone HF 14 kJ/mol (43%) too weakly, and a water 4 kJ/mol (16%) too strongly, which by itself makes the side with HF too high."], "members": [{"member": "Ge(OH)₃–H", "ωB97M-V": -36.8, "PBE0-D3(BJ)": -30.9, "r²SCAN-D4": -46.0, "LC-ωPBE-D3(BJ)": -34.2, "CCSD(T)": -32.6, "ωB97M-V in C-PCM": -42.1}, {"member": "Ge(SiH₃)(OH)₂–H", "ωB97M-V": -56.1, "PBE0-D3(BJ)": -49.0, "r²SCAN-D4": -65.3, "LC-ωPBE-D3(BJ)": -51.3, "CCSD(T)": -50.6, "ωB97M-V in C-PCM": -59.8}, {"member": "Ge(SiH₃)₂(OH)–H", "ωB97M-V": -47.1, "PBE0-D3(BJ)": -37.5, "r²SCAN-D4": -52.6, "LC-ωPBE-D3(BJ)": -41.3, "CCSD(T)": -39.5, "ωB97M-V in C-PCM": -50.8}, {"member": "Ge(SiH₃)₃–H", "ωB97M-V": -15.0, "PBE0-D3(BJ)": -6.5, "r²SCAN-D4": -20.0, "LC-ωPBE-D3(BJ)": -8.9, "CCSD(T)": -5.6, "ωB97M-V in C-PCM": -17.6}], "agreement": {"margin": 4.0, "all methods": {"on_each_member's_sign": {"agree": 4, "disagree": 0}, "on_each_pair's_order": {"agree": 6, "disagree": 0}}, "PBE0-D3(BJ) against ωB97M-V": {"on_each_member's_sign": {"agree": 4, "disagree": 0}, "on_each_pair's_order": {"agree": 6, "disagree": 0}, "mean_difference": 7.78, "mean_absolute_difference_as_percent_of_the_mean_size": 20.1, "mean_absolute_difference_in_changes_between_members_as_percent_of_their_mean_size": 9.4}, "r²SCAN-D4 against ωB97M-V": {"on_each_member's_sign": {"agree": 4, "disagree": 0}, "on_each_pair's_order": {"agree": 6, "disagree": 0}, "mean_difference": -7.22, "mean_absolute_difference_as_percent_of_the_mean_size": 18.6, "mean_absolute_difference_in_changes_between_members_as_percent_of_their_mean_size": 12.2}, "LC-ωPBE-D3(BJ) against ωB97M-V": {"on_each_member's_sign": {"agree": 4, "disagree": 0}, "on_each_pair's_order": {"agree": 6, "disagree": 0}, "mean_difference": 4.83, "mean_absolute_difference_as_percent_of_the_mean_size": 12.5, "mean_absolute_difference_in_changes_between_members_as_percent_of_their_mean_size": 8.6}, "CCSD(T) against ωB97M-V": {"on_each_member's_sign": {"agree": 4, "disagree": 0}, "on_each_pair's_order": {"agree": 6, "disagree": 0}, "mean_difference": 6.67, "mean_absolute_difference_as_percent_of_the_mean_size": 17.2, "mean_absolute_difference_in_changes_between_members_as_percent_of_their_mean_size": 13.2}, "ωB97M-V in C-PCM against ωB97M-V": {"on_each_member's_sign": {"agree": 4, "disagree": 0}, "on_each_pair's_order": {"agree": 6, "disagree": 0}, "mean_difference": -3.82, "mean_absolute_difference_as_percent_of_the_mean_size": 9.9, "mean_absolute_difference_in_changes_between_members_as_percent_of_their_mean_size": 6.1}}}]}